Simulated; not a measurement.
{"formula": "Ta2MoB2", "space_group": "P4/mbm", "property": "Bader charges", "method": {"name": "r²SCAN, with Bader's analysis of the density", "program": "our DFT code", "known_error": "In our tests on over 100 crystals, our DFT code's and VASP's mean charges of an element differed by 0.01 e in the median, and by about 0.3 e at most, in perchlorates, where our DFT code's match a calculation with all the electrons."}, "notes": ["A Bader charge is not an oxidation state: in a salt it's usually smaller, and in an alloy it also counts how the atoms share the space.", "Our own script averages the atoms' charges, and gives any maximum of the density on a bond between two like atoms of a non-metal or metalloid to those atoms.", "Electrons between the atoms, as in an electride, count as an atom's unless the density has a maximum there.", "The values leave out spin–orbit coupling."], "structure": {"cell": {"a": 6.089, "c": 3.268}, "sites": [["Ta", "4g", 0.1784, 0.6784, 0], ["Mo", "2b", 0, 0, 0.5], ["B", "4h", 0.3907, 0.8907, 0.5]], "relaxed_in": "r²SCAN", "starting_structure": "a calculated one from the Open Quantum Materials Database"}, "values": {"mean_charges_e": {"Ta": 1.32, "Mo": -0.01, "B": -1.31}, "mean_basin_volumes_Å3": {"Ta": 12.4, "Mo": 14.9, "B": 10.4}}, "ground_state": {"method": "r²SCAN", "program": "our DFT code", "energy_above_hull_meV_per_atom": 0, "magnetic_order": "none"}, "run_times": {"this_property": ["Our DFT code, r²SCAN single point with Bader charges (10 atoms, 704 k-points): 32 s on 4 vCPUs (AMD EPYC)."]}}